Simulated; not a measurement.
{"formula": "La4AsS3", "space_group": "Pm-3m", "property": "relaxed structure and formation energy", "method": {"name": "r²SCAN+rVV10", "program": "dft"}, "notes": ["A learned potential took the relaxation's first steps, and DFT finished it. No distortion of lower symmetry was looked for, except any that an order of spins or orbitals brings, so the crystal may be unstable against one.", "The hull is built from a list of measured and predicted phases of these elements, in the same method. Most of those were relaxed by a learned potential and then loosely by DFT, which in a few left the potential's cell as it was.", "The states at the Fermi level are averaged over about 0.1 eV.", "A label such as La1 counts that element's sites, in the structure's order.", "The formation energy is relative to double hcp La, grey As and orthorhombic S₈."], "values": {"formation_energy_eV_per_atom": -2.32, "energy_above_hull_meV_per_atom": 2, "cohesive_energy_eV_per_atom": 5.97, "band_gap_eV": 0.0, "states_at_fermi_level_per_eV_per_atom": 0.46, "unenhanced_sommerfeld_coefficient_mJ_per_K2_per_mol_of_atoms": 1.09, "density_g_per_cm3": 5.73, "volume_Å3_per_atom": 26.33, "magnetic_order": "none", "dimensions_of_bonding": 3, "is_polar": false, "nearest_neighbours_Å": {"La–As": 2.98, "La–S": 2.98}, "neighbours": {"La1": "6 S at 2.98 Å [LaS₆ octahedron]", "La2": "2 As at 2.98 Å and 4 S at 2.98 Å [LaAs₂S₄ octahedron]", "As": "6 La at 2.98 Å", "S": "6 La at 2.98 Å"}, "lowest_mixture_of_other_formulas": [{"formula": "La3AsS2", "space_group": "Immm", "share_of_atoms": 0.75, "formation_energy_eV_per_atom": -2.275, "structure_is_from": "Alexandria"}, {"formula": "LaS", "space_group": "Fm-3m", "share_of_atoms": 0.25, "formation_energy_eV_per_atom": -2.466, "structure_is_from": "the Materials Project"}], "energy_above_that_mixture_meV_per_atom": 2}, "structure": {"cell": {"a": 5.95}, "sites": [["La", "1a", 0, 0, 0], ["La", "3c", 0, 0.5, 0.5], ["As", "1b", 0.5, 0.5, 0.5], ["S", "3d", 0.5, 0, 0]], "relaxed_in": "r²SCAN+rVV10", "before_relaxation": {"source": "a calculated one from the Alexandria database", "space_group": "Pm-3m", "cell": {"a": 5.963}, "sites": [["La", "1a", 0, 0, 0], ["La", "3c", 0, 0.5, 0.5], ["As", "1b", 0.5, 0.5, 0.5], ["S", "3d", 0.5, 0, 0]]}}, "notes_on_the_results": {"notes": ["Through its 6 S, La1 shares edges with 12 La, and corners with 6 La (La–S–La 180°). Through its 2 As and 4 S, La2 shares edges with 12 La, and corners with 6 La (La–As/S–La 180°).", "Another structure of this formula, one from Alexandria in space group I4/mmm, lies 1 meV per atom above the crystal, which counts as a tie, and has nearly the same volume.", "No lower state came from starting with parallel spins."], "on_the_method": {"known_error": "On compounds with a large volume per atom in our tests, it missed measured formation enthalpies by 0.06 eV per atom and volumes by 1.7% on average. Its competing phases and elements may have used any of our builds. Put on one zero, their energies agreed within 0.13 meV per atom in nine of ten, but about one magnetic run in fifty ended in another state."}}, "run_times": {"relaxation_and_ground_state": ["The learned potential PET-MAD, first guess at the structure, which DFT may not use (8 atoms): 13 s on 4 vCPUs (AMD EPYC).", "r²SCAN+rVV10 single point, 5 runs (8 atoms): from 7 s (256 k-points, light settings) to 12 s (256 k-points, spin-polarised, light settings) on 4 vCPUs (AMD EPYC), summing to 50 s.", "r²SCAN+rVV10 relaxation (8 atoms, 256 k-points, 3 steps): 11 s on 4 vCPUs (AMD EPYC).", "r²SCAN+rVV10 single point with band energies (8 atoms, 256 k-points, bands at 72 k-points): 17 s on 4 vCPUs (AMD EPYC).", "Together these used 6.1 vCPU-minutes."]}}